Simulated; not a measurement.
{"formula": "MnCo4Al5", "space_group": "P4/mmm", "property": "vacancy", "of": {"defect": "Mn vacancy", "charge": 0}, "method": {"name": "r²SCAN supercell, relaxed in a fixed cell", "program": "dft", "known_error": "In 25 pure metals the vacancy's energy was 0.3 eV from the measured one on average and up to 1.1 eV off; no alloy or metallic compound was checked, and of magnetic compounds only two oxides, whose O vacancies were 0.3 and 0.9 eV too high."}, "notes": ["Those differ slightly, which adds to the error of any difference between the runs, and can by itself fail a check.", "It is in an antiferromagnetic supercell of 160 atoms that repeats every 8.1 Å.", "In the compound the chemical potential of Mn is at most its element's, and wherever it is lower, the vacancy costs less by as much.", "The remaining notes are on the crystal's structure and ground state.", "r²SCAN puts the magnetic metals Cr, Fe and Co too low in energy beside many of their compounds, so one that has been made can seem unstable, most of all where that element is among its competing phases.", "r²SCAN can give a metal moments that are too large, or that the real one lacks, and can choose the wrong order."], "values": {"formation_energy_with_its_atom_put_in_its_element_eV": 1.1, "the_same_with_no_atom_moved_eV": 1.36, "element_as": "antiferromagnetic δ-Mn (space group Im-3m, lower in r²SCAN than its usual form)", "change_of_net_moment_muB": 1.8}, "structure": {"cell": {"a": 2.855, "c": 14.416}, "sites": [["Mn", "1a", 0, 0, 0], ["Co", "2g", 0, 0, 0.2081], ["Co", "2g", 0, 0, 0.403], ["Al", "1d", 0.5, 0.5, 0.5], ["Al", "2h", 0.5, 0.5, 0.1136], ["Al", "2h", 0.5, 0.5, 0.306]], "relaxed_in": "r²SCAN", "starting_structure": "a calculated one from the Alexandria database"}, "ground_state": {"method": "r²SCAN", "program": "dft", "energy_above_hull_meV_per_atom": 10, "magnetic_order": "antiferromagnetic"}, "notes_on_the_results": {"notes": ["Relaxing moves the nearest atoms: 8 Al by 0.08 Å inwards; 4 Mn by 0.09 Å outwards; 2 Co by 0.02 Å outwards.", "A learned potential (PET-OMat) gave DFT its first guess, and found no other low minimum by pushing the atoms around this vacancy. The potential also relaxed nearby atoms of other elements into the empty site. Only its lowest result was a further starting structure for DFT, with one Co moved in from 3.0 Å away. That gave no clearly lower form. Also relaxed: the same site from a starting structure with another element's atom in the empty site, 0.01 eV higher (its largest move is Co's 3.04 Å and its shortest new contact is Al–Co at 2.52 Å)."]}, "run_times": {"this_property": ["Choice of a supercell: 1 s on 16 vCPUs (AMD EPYC).", "The learned potential PET-OMat, relaxations of a supercell with a vacancy (159 atoms, 1 defect position): 59 s on 16 vCPUs (Intel Xeon).", "r²SCAN relaxation in a fixed cell, 2 runs (16 k-points, spin-polarised, 4 steps): 4.0 min (160 atoms) and 4.3 min (159 atoms) on 16 vCPUs (Intel Xeon).", "r²SCAN single point, 3 runs (spin-polarised): from 37 s (20 atoms, 576 k-points) to 7.9 min (159 atoms, 72 k-points) on 16 vCPUs (Intel Xeon), summing to 11 min.", "r²SCAN single point (20 atoms, 128 k-points, spin-polarised): 32 s on 4 vCPUs (Intel Xeon).", "r²SCAN relaxation in a fixed cell, 2 runs (159 atoms, 16 k-points, spin-polarised): 10 min (2 steps) and 17 min (4 steps) on 16 vCPUs (Intel Xeon).", "r²SCAN single point (159 atoms, 16 k-points, spin-polarised): 2.2 h on 16 vCPUs (Intel Xeon).", "r²SCAN single point (159 atoms, 72 k-points, spin-polarised): 21 min on 32 vCPUs (Intel Xeon).", "Together these used 60 vCPU-hours.", "Its runs, timed or not, include those on the perfect crystal, but not any shared ones behind its element's energy.", "Besides those, the learned potential PET-OMat, relaxations with an atom of another element moved into the empty site: 32 min on 16 vCPUs (AMD EPYC), for 62 vacancies at once."]}}